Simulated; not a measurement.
{"material": "amorphous Ta₅₆Pb₂₉Ti₈Ge₇ oxide", "family": "optical oxide films and glasses", "design": {"base": "Ta", "second": "Ti", "second_percent": 8, "third": "Pb", "third_percent": 29, "fourth": "Ge", "fourth_percent": 7}, "nominal_atomic_percent": {"Ge": 2.34, "O": 66.56, "Pb": 9.7, "Ta": 18.73, "Ti": 2.68}, "method": "The learned potential PET-MAD-S 1.6 cooled 6 melts of about 98 atoms (starting temperature 4200 to 4500 K) at 93 to 99 K/ps, with its pressure corrected to DFT's, to 45% of their starting temperature, and then to 300 K in a few ps. r²SCAN+rVV10 then relaxed each glass's atoms and volume at 0 K. Springs kept the hot anions from pairing. So fast a quench leaves more disorder than a real glass has, and the composition may really crystallise or unmix. VASP then calculated the cells in r²SCAN+rVV10 at one k-point, without spin. A learned potential proposes how the ions follow a strain or a field, and directions in which it slides are pinned. That can leave one cell's modulus a fifth too high. The moduli are Voigt's averages, an upper bound. Neighbours are counted within 1.32 times the cation's usual distance to its three nearest anions, and their means are over the cations. The mean bond length averages each kind of bond's median. The formation energy is from the elements' crystals and molecules, with no correction. The electrons' responses are plain r²SCAN's. The spectrum is of independent electrons on a finer mesh, with the empty bands raised by HSE06's shift. Tauc's line is fitted where α is 30,000 to 200,000 per cm, and no gap is given where it ends well below the cells' lowest transitions. The index is at 633 nm, from ε∞ in a finite field, with that spectrum's dispersion.", "check_against_measurements": {"summary": "Against measurements on dense films and bulk glasses of oxides and oxynitrides, this method's mean error, and its root-mean-square error in a change, were: density 1% low and 5% (45 cases); Young's modulus 18% low and 21% (29 cases); index 1% high and 3% (34 cases); dielectric constant κ 3% low and 37% (76 cases); Tauc gap 13% low and 23% (31 cases, and 1 with no value). Over amorphous materials of all sorts, they were 1% high and 2% for 50 bond lengths, and 1% high and 13% for 53 coordination numbers. No formation energy or thermal conductivity was compared.", "properties": {"density": {"bar": "met", "least_change_taken_as_resolved": "12%"}, "Young's modulus": {"bar": "missed, with an error in a change of 21% (23% among films), against a bar of 11% and 64% for predicting no change", "least_change_taken_as_resolved": "26%"}, "refractive index": {"bar": "missed, with an error in a change of 4.1% among films, against a bar of 3.5% and 19% for predicting no change", "least_change_taken_as_resolved": "7%"}, "dielectric constant κ": {"bar": "missed, with an error in a change of 37% (45% among films), against a bar of 15% and 90% for predicting no change", "least_change_taken_as_resolved": "57%"}, "Tauc gap": {"bar": "missed, with an error in a change of 23%, against a bar of 9% and 39% for predicting no change", "least_change_taken_as_resolved": "26%"}, "mean bond length": {"bar": "missed, with an error in a change of 2.7% among films, against a bar of 2% and 22% for predicting no change", "least_change_taken_as_resolved": "4%"}, "mean coordination number": {"bar": "missed, with an error in a change of 13% (15% among films), against a bar of 10% and 69% for predicting no change", "least_change_taken_as_resolved": "17%"}}}, "density_g_per_cm3": {"mean": 7.405, "standard_error": 0.067, "cells": 6}, "youngs_modulus_gpa": {"mean": 68.676, "standard_error": 2.8, "cells": 6}, "refractive_index": {"mean": 2.137, "standard_error": 0.011, "cells": 4}, "static_dielectric_constant": {"mean": 20.352, "standard_error": 0.564, "cells": 4}, "tauc_gap_ev": {"mean": 4.194, "standard_error": 0.014, "cells": 4}, "mean_coordination": {"mean": 5.66, "standard_error": 0.095, "cells": 6}, "mean_bond_length_angstrom": {"mean": 2.139, "standard_error": 0.009, "cells": 6}, "formation_energy_ev_per_atom": {"mean": -2.645, "standard_error": 0.008, "cells": 6}, "neighbours": {"Ge": {"O": {"number": 4.357, "median_distance_angstrom": 1.78}}, "O": {"Ge": {"number": 0.156, "median_distance_angstrom": 1.78}, "Pb": {"number": 0.901, "median_distance_angstrom": 2.557}, "Ta": {"number": 1.571, "median_distance_angstrom": 1.964}, "Ti": {"number": 0.217, "median_distance_angstrom": 1.926}}, "Pb": {"O": {"number": 6.193, "median_distance_angstrom": 2.557}}, "Ta": {"O": {"number": 5.6, "median_distance_angstrom": 1.964}}, "Ti": {"O": {"number": 5.312, "median_distance_angstrom": 1.926}}}, "spectrum": {"note": "Near and below the gap it includes the defect states that so fast a quench leaves.", "photon_energy_ev": [3.2, 3.7, 4.2, 4.7, 5.2, 5.7, 6.2, 6.7, 7.2], "epsilon_2": [0.0, 0.0, 0.049, 0.49, 1.691, 3.484, 5.112, 6.085, 5.984]}, "notes_on_the_results": {"remarks": ["HSE06's highest filled and lowest empty levels at Γ, which may be a defect's, lie 4.20, 4.21, 4.15, 4.17 eV apart in the cells. It puts the six levels on each side of the gap 0.92 eV further apart, on average, than r²SCAN does.", "Tauc's line is fitted to the cells' mean r²SCAN spectrum of independent electrons, raised by that much, where α is 30,000 to 200,000 cm⁻¹. α first reaches 10,000 cm⁻¹ at 4.35 eV and 100,000 cm⁻¹ at 5.00 eV.", "The cells' own indices are 2.125, 2.111, 2.160, 2.150, and those cells' mean density is 7.437 g/cm³."]}, "run_times": ["melt and quench on the learned potential PET-MAD-S 1.6 (with VASP's single points, to correct its pressure), 6 runs (96 to 102 atoms): 8,726 to 9,168 s each on 4 vCPUs (AMD EPYC).", "r²SCAN+rVV10 relaxation in VASP, 6 runs (96 to 102 atoms): 1,599 to 7,457 s each on 16 vCPUs (AMD EPYC).", "r²SCAN response to a field in VASP, 4 runs (96 to 102 atoms): 2,172 to 2,923 s each on 16 vCPUs (AMD EPYC).", "r²SCAN response to a field in VASP (again, by damped steps, as the Born charges had missed their sum rule), 4 runs (96 to 102 atoms): 2,531 to 4,950 s each on 16 vCPUs (AMD EPYC, Intel Xeon).", "r²SCAN+rVV10 force constants in VASP, 4 runs (96 to 102 atoms): 1,042 to 2,173 s each on 16 vCPUs (AMD EPYC, Intel Xeon).", "r²SCAN+rVV10 elastic constants in VASP, 6 runs (96 to 102 atoms): 1,098 to 3,086 s each on 16 vCPUs (AMD EPYC).", "HSE06 levels in VASP, 4 runs (96 to 102 atoms): 269 to 531 s each on 16 vCPUs (AMD EPYC).", "r²SCAN optical spectrum in VASP, 4 runs (96 to 102 atoms): 415 to 1,358 s each on 16 vCPUs (AMD EPYC)."]}